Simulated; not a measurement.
{"formula": "CsTlGa2Cl8", "space_group": "R-3", "property": "Bader charges", "method": {"name": "r²SCAN+rVV10, with Bader's analysis of the density", "program": "our DFT code", "known_error": "In our tests on over 100 crystals, our DFT code's and VASP's mean charges of an element differed by 0.01 e in the median, and by about 0.3 e at most, in perchlorates, where our DFT code's match a calculation with all the electrons."}, "notes": ["A Bader charge is not an oxidation state: in a salt it's usually smaller, and in an alloy it also counts how the atoms share the space.", "Our own script averages the atoms' charges, and gives any maximum of the density on a bond between two like atoms of a non-metal or metalloid to those atoms.", "The values leave out spin–orbit coupling.", "The remaining notes are on the crystal's structure and ground state.", "Without spin–orbit coupling, the gap in r²SCAN+rVV10 of a halide of Tl or Pb is typically about 10% too narrow.", "With spin–orbit coupling a gap in r²SCAN+rVV10 is usually too narrow, so it needn't be nearer the real one than the gap without."], "structure": {"cell": {"a": 6.714, "c": 27.928}, "sites": [["Cs", "3a", 0, 0, 0], ["Tl", "3b", 0, 0, 0.5], ["Ga", "6c", 0, 0, 0.2564], ["Cl", "6c", 0, 0, 0.3345], ["Cl", "18f", -0.0005, 0.399, 0.4367]], "relaxed_in": "r²SCAN+rVV10", "starting_structure": "a calculated one from the Alexandria database"}, "values": {"mean_charges_e": {"Cs": 0.89, "Tl": 0.8, "Ga": 1.65, "Cl": -0.62}, "mean_basin_volumes_Å3": {"Cs": 37.4, "Tl": 33.3, "Ga": 11.0, "Cl": 33.7}}, "ground_state": {"method": "r²SCAN+rVV10", "program": "our DFT code", "energy_above_hull_meV_per_atom": 7, "magnetic_order": "none"}, "run_times": {"this_property": ["Our DFT code, r²SCAN+rVV10 single point with Bader charges (12 atoms, 108 k-points): 43 s on 4 vCPUs (Intel Xeon)."]}}